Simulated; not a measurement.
{"formula": "Gd2CoSn4", "space_group": "Amm2", "property": "orbital make-up of the electronic states", "method": {"name": "r²SCAN, with Löwdin's projections of the states", "program": "our DFT code", "known_error": "In our tests on 61 crystals, our DFT code and VASP agreed within 0.05 eV on a centre and 1 point on a share nine times in ten, but another choice of orbitals often changes a share by 10 to 60% of itself, and typically moves a centre by 0.1 eV, or by 0.3 for an early metal's d and 0.7 for a metal's p."}, "notes": ["Our DFT code projects the states on free atoms' orbitals, made orthogonal by Löwdin's method, and our own script averages over energy, so counts and shares are approximate.", "A shell's centre is the mean energy of the middle 80% of its filled states, over all its element's atoms, and its marks are the means around their 10% and 90% points. Its count includes its share of the bonds, so a formally empty shell has one too.", "r²SCAN puts Gd's filled 4f states about 3 eV too high, and its empty ones too low.", "Energies are from the Fermi level, and states are counted down to −12 eV, or −17 for Gd 5d, Sn 5s and Sn 5p. A shell may have gaps between its marks, so its centre is a mean and needn't be a level. Weight in a distant band can pull a mark far out, and the centre too.", "Densities of states are of both spins, and are converged to about 5%, except beside narrow peaks and in dips. Those at the Fermi level are averaged over about 0.1 eV, so beside a steep edge they take in its tail.", "The rest of the states lies in shells that aren't named, such as most elements' outer s, or in no orbital, as between the atoms. Most metals' empty p shells aren't projected on, so their neighbours' counts and shares take in part of that weight.", "The d shell of Gd is wide enough to take in part of the neighbours' states, so its weight in the filled states and at the Fermi level can be too high.", "These states are calculated without spin–orbit coupling, which would split Gd 4f and Sn 5p.", "The remaining notes are on the crystal's structure and ground state.", "r²SCAN puts the magnetic metals Cr, Fe and Co too low in energy beside many of their compounds, so one that has been made can seem unstable, most of all where that element is among its competing phases.", "r²SCAN can give a metal moments that are too large, or that the real one lacks, and can choose the wrong order."], "caution": "The crystal's structure or ground state is in some doubt; see the notes after the results.", "values": {"filled_shells": {"Gd 5d": {"electrons_per_atom": 2.3, "centre_eV": -2.27, "lower_mark_eV": -7.2, "upper_mark_eV": -0.4}, "Gd 4f": {"electrons_per_atom": 7.1, "centre_eV": -5.69, "lower_mark_eV": -5.9, "upper_mark_eV": -5.5}, "Co 3d": {"electrons_per_atom": 8.0, "centre_eV": -1.77, "lower_mark_eV": -3.2, "upper_mark_eV": -0.6}, "Sn 5s": {"electrons_per_atom": 1.4, "centre_eV": -7.57, "lower_mark_eV": -9.7, "upper_mark_eV": -3.6}, "Sn 5p": {"electrons_per_atom": 2.7, "centre_eV": -2.84, "lower_mark_eV": -6.7, "upper_mark_eV": -0.8}}, "states_at_the_fermi_level_per_eV_per_atom": 0.45, "mean_states_per_eV_per_atom_in_ranges_from_the_fermi_level": {"−1.5 to 0 eV": 0.77, "−0.3 to 0 eV": 0.53, "0 to 0.3 eV": 0.47, "0 to 1.5 eV": 1.14}, "shares_at_the_fermi_level_percent": {"Gd 5d": 31, "Co 3d": 29, "Sn 5p": 28, "Sn 5s": 5, "Gd 4f": 3, "the rest": 3}, "states_at_the_fermi_level_per_eV_per_atom_of_its_element": {"Gd 5d": 0.49, "Gd 4f": 0.051, "Co 3d": 0.92, "Sn 5s": 0.042, "Sn 5p": 0.22}}, "structure": {"cell": {"a": 4.45, "b": 4.459, "c": 17.035}, "sites": [["Gd", "2a", 0, 0, 0], ["Gd", "2b", 0.5, 0, 0.209], ["Co", "2a", 0, 0, 0.7959], ["Sn", "2a", 0, 0, 0.363], ["Sn", "2a", 0, 0, 0.6516], ["Sn", "2b", 0.5, 0, 0.5389], ["Sn", "2b", 0.5, 0, 0.8616]], "relaxed_in": "r²SCAN", "starting_structure": "a calculated one, made by putting other elements into a structure from the Materials Project or the Crystallography Open Database and relaxing it with the learned potential PET-OMat"}, "ground_state": {"method": "r²SCAN", "program": "our DFT code", "energy_above_hull_meV_per_atom": 35, "magnetic_order": "antiferromagnetic", "kind_of_order_is_decided_in_this_method": false}, "notes_on_the_results": {"notes": ["Within 1.5 eV of the Fermi level the density of states, per eV and atom and averaged over about 0.1 eV, is highest (4.44) at +1.25 eV. It stays above half of that from +1.12 to +1.38 eV. Within 1.5 eV of the Fermi level it is lowest (0.42) at +0.70 eV.", "The remaining notes are on the crystal's structure and ground state.", "The magnetic order is undecided, since the lowest states are too close to rank with confidence.", "In its magnetic order, a distortion shifts atoms by up to 0.02 Å, which is averaged out in the structure that is given."]}, "run_times": {"this_property": ["Our DFT code, r²SCAN single point with density of states (14 atoms, 128 k-points, 960-point k-mesh for the density of states, spin-polarised): 5.1 min on 16 vCPUs (Intel Xeon)."]}}